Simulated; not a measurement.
{"formula": "TiTa5W4", "space_group": "P4/mmm", "property": "relaxed structure and formation energy", "method": {"name": "r²SCAN", "program": "dft", "known_error": "On alloys and other crystals with few anions or none in our tests, it missed measured formation enthalpies by 0.05 eV per atom and volumes by 1.5% on average. Its competing phases and elements may have used any of our builds. Put on one zero, their energies agreed within 0.13 meV per atom in nine of ten, but about one magnetic run in fifty ended in another state."}, "notes": ["A learned potential took the relaxation's first steps, and DFT finished it. No distortion of lower symmetry was looked for, except any that an order of spins or orbitals brings, so the crystal may be unstable against one.", "The values with spin–orbit coupling rest on a further run, with no atom moved and the spins started along c. All the others leave it out.", "The hull is built from a list of measured and predicted phases of these elements, in the same method. Most of those were relaxed by a learned potential and then loosely by DFT, which in a few left the potential's cell as it was.", "In our tests the cohesive energies of 22 transition metals missed by 0.4 eV per atom on average, and a compound carries its elements' errors in proportion.", "The states at the Fermi level are averaged over about 0.1 eV.", "A label such as Ta1 counts that element's sites, in the structure's order.", "The formation energy is relative to ω-Ti (lower in r²SCAN than its usual form), bcc Ta and bcc W.", "Our list of phases has no other structure of this formula, so none was compared."], "caution": "Some of these results are doubtful; see the notes after them.", "structure": {"cell": {"a": 3.237, "c": 16.199}, "sites": [["Ti", "1a", 0, 0, 0], ["Ta", "1d", 0.5, 0.5, 0.5], ["Ta", "2h", 0.5, 0.5, 0.1052], ["Ta", "2h", 0.5, 0.5, 0.3015], ["W", "2g", 0, 0, 0.2008], ["W", "2g", 0, 0, 0.4008]], "relaxed_in": "r²SCAN", "before_relaxation": {"source": "a calculated one from the Alexandria database", "space_group": "P4/mmm", "cell": {"a": 3.246, "c": 16.295}, "sites": [["Ti", "1a", 0, 0, 0], ["Ta", "1d", 0.5, 0.5, 0.5], ["Ta", "2h", 0.5, 0.5, 0.1049], ["Ta", "2h", 0.5, 0.5, 0.3013], ["W", "2g", 0, 0, 0.2004], ["W", "2g", 0, 0, 0.4006]]}}, "values": {"formation_energy_eV_per_atom": -0.055, "energy_above_hull_meV_per_atom": 33, "cohesive_energy_eV_per_atom": 7.69, "band_gap_eV": 0.0, "states_at_fermi_level_per_eV_per_atom": 0.9, "unenhanced_sommerfeld_coefficient_mJ_per_K2_per_mol_of_atoms": 2.13, "density_g_per_cm3": 16.51, "volume_Å3_per_atom": 16.97, "magnetic_order": "antiferromagnetic", "kind_of_order_is_decided_in_this_method": true, "net_moment_μB_per_formula_unit": 0.0, "formation_energy_with_spin_orbit_eV_per_atom": -0.055, "band_gap_with_spin_orbit_eV": 0.0, "states_at_fermi_level_with_spin_orbit_per_eV_per_atom": 0.89, "dimensions_of_bonding": 3, "is_polar": false, "nearest_neighbours_Å": {"Ta–W": 2.76, "Ti–Ta": 2.85}, "neighbours": {"Ti": "8 Ta at 2.85 Å, 4 Ti at 3.24 Å and 2 W at 3.25 Å", "Ta1": "8 W at 2.80 Å and 6 Ta (2 at 3.21 and 4 at 3.24 Å)", "Ta2": "4 W at 2.76 Å, 4 Ti at 2.85 Å and 6 Ta (1 at 3.18, 4 at 3.24 and 1 at 3.41 Å)", "Ta3": "8 W (4 at 2.80 and 4 at 2.81 Å) and 6 Ta (1 at 3.18, 1 at 3.21 and 4 at 3.24 Å)", "W1": "8 Ta (4 at 2.76 and 4 at 2.81 Å), 5 W at 3.24 Å and 1 Ti at 3.25 Å", "W2": "8 Ta at 2.80 Å and 6 W (1 at 3.21 and 5 at 3.24 Å)"}, "lowest_mixture_of_other_formulas": [{"formula": "TaW", "space_group": "Imma", "share_of_atoms": 0.6, "formation_energy_eV_per_atom": -0.107, "structure_is_from": "OQMD"}, {"formula": "Ta2W", "space_group": "I4/mmm", "share_of_atoms": 0.3, "formation_energy_eV_per_atom": -0.079, "structure_is_from": "Alexandria"}, {"formula": "Ti", "share_of_atoms": 0.1}], "energy_above_that_mixture_meV_per_atom": 33}, "notes_on_the_results": {"notes": ["The relaxed crystal is itself among the listed phases, one from Alexandria.", "Only some starts reach its moments, and DFT often gives such a metal moments that the real one lacks, so this one's may not be real."]}, "run_times": {"relaxation_and_ground_state": ["The learned potential PET-MAD, first guess at the structure, which DFT may not use (10 atoms): 13 s on 4 vCPUs (AMD EPYC).", "r²SCAN single point, 16 runs (10 atoms): from 11 s (256 k-points, light settings) to 28 s (256 k-points, spin-polarised, light settings) on 4 vCPUs (AMD EPYC), summing to 5.2 min.", "r²SCAN single point, 8 runs (spin-polarised): from 13 s (20 atoms, 128 k-points, light settings) to 86 s (40 atoms, 256 k-points) on 16 vCPUs (AMD EPYC), summing to 4.2 min.", "r²SCAN relaxation, 5 runs: from 9 s (10 atoms, 256 k-points, 5 steps) to 84 s (40 atoms, 81 k-points, spin-polarised, 4 steps) on 16 vCPUs (AMD EPYC), summing to 3.5 min.", "r²SCAN relaxation, 2 runs (40 atoms, spin-polarised): 40 min (121 k-points, 4 steps) and 86 min (81 k-points, 6 steps) on 32 vCPUs (AMD EPYC).", "r²SCAN relaxation (10 atoms, 256 k-points, 4 steps): 95 s on 16 vCPUs (AMD EPYC).", "r²SCAN single point (40 atoms, 121 k-points, spin-polarised): 21 min on 16 vCPUs (AMD EPYC).", "r²SCAN single point (10 atoms, 50 k-points, spin-polarised): 79 s on 4 vCPUs (AMD EPYC).", "r²SCAN single point with band energies (40 atoms, 121 k-points, bands at 60 k-points, spin-polarised): 2.3 min on 16 vCPUs (AMD EPYC).", "r²SCAN single point with density of states (40 atoms, 49 k-points, 392-point k-mesh for the density of states, spin-polarised): 74 s on 16 vCPUs (AMD EPYC).", "r²SCAN+SOC single point with density of states (40 atoms, 49 k-points, 392-point k-mesh for the density of states): 4.7 min on 16 vCPUs (AMD EPYC).", "Together these used 78 vCPU-hours."]}}